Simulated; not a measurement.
{"formula": "ScVRh4Ga2", "space_group": "P4/mmm", "property": "magnetic ordering temperature, exchange couplings and magnons", "method": {"name": "r²SCAN linear response, with a classical Monte Carlo", "program": "The DFT code and UppASD 6.0.2"}, "notes": ["The spins are turned slightly, with all the electrons free to relax, and the energy is mapped on E = −Σ J e·e over pairs of unit vectors, so a positive J favours parallel spins.", "The Curie–Weiss temperature is much rougher than an ordering temperature, and can have the wrong sign where couplings compete.", "A coupling's neighbours are the number of such pairs that an atom of its first site has, on average.", "The remaining notes are on the crystal's structure and ground state.", "r²SCAN can give a metal moments that are too large, or that the real one lacks, and can choose the wrong order."], "caution": "Some of these results are doubtful; see the notes after them.", "values": {"curie_temperature_K": 60, "mean_field_temperature_K": 68, "curie_weiss_temperature_K": 68, "model_keeps_the_order": true, "magnon_bandwidth_meV": 35, "mean_spins_with_what_they_induce_μB": {"V": 1.96}, "chief_couplings": [{"pair": "V–V", "distance_Å": 4.31, "neighbours": 4, "J_meV": 2.41}, {"pair": "V–V", "distance_Å": 6.1, "neighbours": 4, "J_meV": -0.66}, {"pair": "V–V", "distance_Å": 7.49, "neighbours": 8, "J_meV": 0.4}, {"pair": "V–V", "distance_Å": 8.64, "neighbours": 8, "J_meV": 0.2}, {"pair": "V–V", "distance_Å": 8.64, "neighbours": 4, "J_meV": -0.12}, {"pair": "V–V", "distance_Å": 10.58, "neighbours": 8, "J_meV": 0.21}, {"pair": "V–V", "distance_Å": 11.42, "neighbours": 16, "J_meV": 0.09}, {"pair": "V–V", "distance_Å": 12.2, "neighbours": 4, "J_meV": -0.37}]}, "structure": {"cell": {"a": 4.314, "c": 6.12}, "sites": [["Sc", "1a", 0, 0, 0], ["V", "1d", 0.5, 0.5, 0.5], ["Rh", "4i", 0, 0.5, 0.2582], ["Ga", "1b", 0, 0, 0.5], ["Ga", "1c", 0.5, 0.5, 0]], "relaxed_in": "r²SCAN", "starting_structure": "a calculated one from the Open Quantum Materials Database"}, "ground_state": {"method": "r²SCAN", "program": "dft", "energy_above_hull_meV_per_atom": 20, "magnetic_order": "ferromagnetic", "kind_of_order_is_decided_in_this_method": false}, "notes_on_the_results": {"notes": ["In this calculation it is a metal.", "All of one atom's couplings add up to: V +17.5 meV. The model fades them out between 12 and 24 Å, and each sum is of the faded ones, though the chief couplings are given whole.", "In the model this order is stable against every small turn, so no spiral, canting or other order lies lower.", "The magnons are from linear spin-wave theory without anisotropy, and the stiffness D of ħω = Dq² is 248 meV Å², the geometric mean of three principal values that run from 230 to 300. That is an exchange stiffness A of 1.7 pJ/m. But the long waves depend too much on distant couplings for that to be given as a value. The higher magnons would be broadened by the electrons' spin flips.", "The response is on a k-mesh of 864 points, with a smearing of 0.1 eV.", "A metal's distant couplings converge slowly. In our test on 142 metals of up to 16 atoms, by the force theorem, a k-mesh 1.5 times as fine, with the couplings faded out by 36 Å, changed the mean-field temperature by a median 1%. It changed those stiffnesses and magnon speeds that we would give as values by a median 3%, and one in ten by over 14%, and it reversed the order's stability against small turns in 9 of the metals.", "The remaining notes are on the crystal's structure and ground state.", "Started from a learned potential's guess instead, DFT relaxes the crystal into another form, with space group P4/mmm and 14.26 Å³ per atom, which is 6 meV per atom lower, and which the energy above the hull doesn't count."]}, "run_times": {"this_property": ["r²SCAN single point (8 atoms, 150 k-points, spin-polarised, light settings): 8 s on 4 vCPUs (AMD EPYC).", "r²SCAN single point with exchange couplings (8 atoms, 864 k-points, spin-polarised): 11 min on 4 vCPUs (Intel Xeon).", "UppASD, classical Heisenberg Monte Carlo temperature scan with the model's ground state and spin waves (1 spin and 243 couplings per cell, supercells of some thousands of spins): 4.7 min on 2 vCPUs (AMD EPYC).", "Together these used 54 vCPU-minutes."]}}